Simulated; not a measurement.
{"formula": "Ca16Mg12Zn", "space_group": "Cm", "property": "relaxed structure and formation energy", "method": {"name": "r²SCAN", "program": "dft", "known_error": "On alloys and other crystals with few anions or none in our tests, it missed measured formation enthalpies by 0.05 eV per atom and volumes by 1.5% on average. Its competing phases and elements may have used any of our builds. Put on one zero, their energies agreed within 0.13 meV per atom in nine of ten, but about one magnetic run in fifty ended in another state."}, "notes": ["The hull is built from a list of measured and predicted phases of these elements, in the same method. Most of those were relaxed by a learned potential and then loosely by DFT, which in a few left the potential's cell as it was.", "The states at the Fermi level are averaged over about 0.1 eV.", "A label such as Ca1 counts that element's sites, in the structure's order.", "The formation energy is relative to fcc Ca, hcp Mg and hcp Zn.", "Our list of phases has no other structure of this formula, so none was compared."], "structure": {"cell": {"a": 12.338, "b": 17.118, "c": 10.706, "beta": 124.03}, "sites": [["Ca", "2a", 0, 0, 0], ["Ca", "2a", 0.0139, 0, 0.3514], ["Ca", "2a", 0.2994, 0, 0.0359], ["Ca", "2a", 0.4028, 0, 0.6595], ["Ca", "4b", 0.0278, 0.3023, 0.6513], ["Ca", "4b", 0.0518, 0.3845, 0.362], ["Ca", "4b", 0.2072, 0.2053, 0.0224], ["Ca", "4b", 0.3261, 0.3244, 0.3425], ["Ca", "4b", 0.3529, 0.3453, 0.749], ["Ca", "4b", 0.4446, 0.1486, 0.9332], ["Mg", "2a", 0.6504, 0, 0.1665], ["Mg", "2a", 0.8375, 0, 0.5373], ["Mg", "4b", 0.102, 0.0942, 0.6958], ["Mg", "4b", 0.1901, 0.1872, 0.5143], ["Mg", "4b", 0.2335, 0.4104, 0.9717], ["Mg", "4b", 0.2596, 0.0945, 0.3176], ["Mg", "4b", 0.5001, 0.3114, 0.1583], ["Zn", "2a", 0.6824, 0, 0.689]], "relaxed_in": "r²SCAN", "before_relaxation": {"source": "a calculated one from the Alexandria database", "space_group": "Cm", "cell": {"a": 12.31, "b": 17.066, "c": 10.688, "beta": 123.86}, "sites": [["Ca", "2a", 0, 0, 0], ["Ca", "2a", 0.0102, 0, 0.3477], ["Ca", "2a", 0.3005, 0, 0.0323], ["Ca", "2a", 0.3897, 0, 0.6606], ["Ca", "4b", 0.0251, 0.3051, 0.651], ["Ca", "4b", 0.0489, 0.3837, 0.3582], ["Ca", "4b", 0.204, 0.2036, 0.0199], ["Ca", "4b", 0.3251, 0.3234, 0.3419], ["Ca", "4b", 0.3496, 0.3463, 0.743], ["Ca", "4b", 0.4449, 0.1514, 0.9346], ["Mg", "2a", 0.6474, 0, 0.1634], ["Mg", "2a", 0.8338, 0, 0.5297], ["Mg", "4b", 0.0998, 0.0944, 0.6934], ["Mg", "4b", 0.1874, 0.1883, 0.5133], ["Mg", "4b", 0.2336, 0.4098, 0.9723], ["Mg", "4b", 0.2592, 0.0934, 0.3189], ["Mg", "4b", 0.4986, 0.3124, 0.157], ["Zn", "2a", 0.6696, 0, 0.6802]]}}, "values": {"formation_energy_eV_per_atom": -0.037, "energy_above_hull_meV_per_atom": 63, "cohesive_energy_eV_per_atom": 1.94, "band_gap_eV": 0.0, "states_at_fermi_level_per_eV_per_atom": 0.79, "unenhanced_sommerfeld_coefficient_mJ_per_K2_per_mol_of_atoms": 1.87, "density_g_per_cm3": 1.77, "volume_Å3_per_atom": 32.31, "magnetic_order": "none", "dimensions_of_bonding": 3, "is_polar": true, "nearest_neighbours_Å": {"Mg–Mg": 3.07, "Mg–Zn": 3.13, "Ca–Zn": 3.22, "Ca–Mg": 3.38, "Ca–Ca": 3.47}, "neighbours": {"Ca1": "1 Zn at 3.44 Å, 4 Ca (2 at 3.47, 1 at 3.49 and 1 at 3.67 Å) and 6 Mg (2 at 3.48, 2 at 3.50 and 2 at 3.65 Å)", "Ca2": "12 Mg at 3.59 to 3.89 Å and 4 Ca (1 at 3.67, 2 at 3.76 and 1 at 4.02 Å)", "Ca3": "5 Mg (2 at 3.44, 2 at 3.69 and 1 at 3.73 Å) and 7 Ca at 3.49 to 3.69 Å", "Ca4": "1 Zn at 3.28 Å, 6 Mg (2 at 3.45, 2 at 3.86 and 2 at 3.87 Å) and 5 Ca (2 at 3.69, 2 at 3.74 and 1 at 4.02 Å)", "Ca5 and Ca6": "5 Mg at 3.38 to 3.85 Å, 7 Ca at 3.55 to 4.04 Å and 1 Zn at 3.53 to 3.79 Å", "Ca7": "5 Mg at 3.42 to 3.59 Å and 7 Ca at 3.52 to 4.04 Å", "Ca8": "6 Ca at 3.52 to 4.30 Å and 9 Mg at 3.57 to 4.07 Å", "Ca9": "1 Zn at 3.22 Å, 5 Mg at 3.42 to 3.73 Å and 7 Ca at 3.47 to 4.19 Å", "Ca10": "5 Mg at 3.47 to 3.83 Å and 8 Ca at 3.62 to 4.30 Å", "Mg1": "3 Mg (2 at 3.19 and 1 at 3.29 Å) and 8 Ca at 3.47 to 3.75 Å", "Mg2": "1 Zn at 3.13 Å, 3 Mg (2 at 3.15 and 1 at 3.29 Å) and 7 Ca at 3.42 to 3.68 Å", "Mg3": "3 Mg (1 at 3.14, 1 at 3.15 and 1 at 3.23 Å) and 7 Ca at 3.44 to 3.66 Å", "Mg4": "3 Mg (1 at 3.12, 1 at 3.14 and 1 at 3.17 Å) and 9 Ca at 3.47 to 3.89 Å", "Mg5": "3 Mg (1 at 3.07, 1 at 3.19 and 1 at 3.21 Å), 1 Zn at 3.13 Å and 8 Ca at 3.45 to 3.89 Å [distorted icosahedron]", "Mg6 and Mg7": "3 Mg at 3.10 to 3.23 Å and 8 Ca at 3.38 to 4.00 Å", "Zn": "3 Mg at 3.13 Å and 8 Ca at 3.22 to 3.79 Å"}, "lowest_mixture_of_other_formulas": [{"formula": "CaMg2", "space_group": "P6_3/mmc", "share_of_atoms": 0.621, "formation_energy_eV_per_atom": -0.131, "structure_is_from": "the Materials Project"}, {"formula": "Ca", "share_of_atoms": 0.276}, {"formula": "Ca2Zn", "space_group": "I4/mmm", "share_of_atoms": 0.103, "formation_energy_eV_per_atom": -0.171, "structure_is_by_analogy": true}], "energy_above_that_mixture_meV_per_atom": 63}, "notes_on_the_results": {"notes": ["DFT reaches this structure both by itself and after a learned potential has taken the relaxation's first steps. No distortion of lower symmetry was looked for, except any that an order of spins or orbitals brings, so the crystal may be unstable against one.", "No lower state came from starting with parallel or opposed spins."]}, "run_times": {"relaxation_and_ground_state": ["The learned potential PET-MAD, first guess at the structure, which DFT may not use (29 atoms): 10 s on 4 vCPUs (AMD EPYC).", "r²SCAN single point, 17 runs: from 17 s (29 atoms, 36 k-points, light settings) to 4.5 min (29 atoms, 36 k-points, spin-polarised, light settings) on 16 vCPUs (Intel Xeon), summing to 28 min.", "r²SCAN relaxation, 2 runs (29 atoms): 35 s (3×3×3 k-mesh, 4 steps) and 76 s (45 k-points, 5 steps) on 16 vCPUs (Intel Xeon).", "r²SCAN single point with band energies (29 atoms, 60 k-points, bands at 94 k-points): 3.2 min on 16 vCPUs (Intel Xeon).", "Together these used 8.9 vCPU-hours."]}}